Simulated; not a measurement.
{"formula": "Cr2GaC", "space_group": "P6_3/mmc", "property": "magnetic order and moments", "units": {"net spin moment": "μB per formula unit", "spin moment of Cr": "μB"}, "notes": ["An atom's calculated moment is the spin within a sphere whose radius is about 0.4 of its shortest bond. That isn't what is measured: in an ionic crystal it leaves out part of the ion's spin, a tenth in one test. So no difference from a measured moment is worked out.", "A ground state's magnetic order is among collinear orders.", "A ground state's net spin moment is of the spins alone.", "A ground state's spin moment of Cr is of the spin within an atomic sphere.", "A hybrid's magnetic order is among a few collinear orders from r²SCAN's search.", "The starting structure is a calculated one from the Materials Project, with 8 atoms in the primitive cell.", "Each ground state has the lowest of a few collinear magnetic orders, which needn't be the real crystal's.", "A method without structure_from relaxed the crystal itself. Its time sums all of its runs on this crystal, with any search of magnetic orders. A method with structure_from starts from that ground state, whose runs its time leaves out, and so does one with relaxed_again_from, which then relaxes the crystal by its own method. Runs on elements and free atoms, which many crystals share, are mostly left out too. Machines differ, so like runs' times can differ severalfold. K-points are counted before symmetry."], "calculated": {"the local density approximation": [{"method": "LDA", "program": "our DFT code", "values": {"magnetic order": "none", "net spin moment": 0.0, "spin moment of Cr": 0.0}, "vCPU_hours": 0.43, "longest_run": "Our DFT code, LDA single point (16 atoms, 294 k-points, spin-polarised, light settings): 26 s on 4 vCPUs (AMD EPYC)"}], "GGAs": [{"method": "AM05", "program": "VASP 6.6.1", "values": {"magnetic order": "none", "net spin moment": 0.0, "spin moment of Cr": 0.0}}, {"method": "BLYP", "program": "our DFT code", "qualified_as": {"net spin moment": "in its own antiferromagnetic order"}, "values": {"magnetic order": "antiferromagnetic", "net spin moment": 0.0, "spin moment of Cr": 0.81}, "vCPU_hours": 0.67, "longest_run": "Our DFT code, BLYP relaxation (8 atoms, 432 k-points, spin-polarised, 9 steps): 38 s on 4 vCPUs (Intel Xeon)"}, {"method": "PBE", "program": "our DFT code", "qualified_as": {"net spin moment": "in its own antiferromagnetic order"}, "values": {"magnetic order": "antiferromagnetic", "net spin moment": 0.0, "spin moment of Cr": 0.64}, "vCPU_hours": 0.95, "longest_run": "Our DFT code, PBE single point (8 atoms, 432 k-points, spin-polarised, light settings): 35 s on 16 vCPUs (Intel Xeon)"}, {"method": "PBEsol", "program": "our DFT code", "qualified_as": {"magnetic order": "undecided", "net spin moment": "in its own antiferromagnetic order"}, "values": {"magnetic order": "antiferromagnetic", "net spin moment": 0.0, "spin moment of Cr": 0.26}, "vCPU_hours": 1.0, "longest_run": "Our DFT code, PBEsol relaxation (16 atoms, 180 k-points, spin-polarised, 9 steps): 37 s on 16 vCPUs (AMD EPYC)"}, {"method": "revPBE", "program": "our DFT code", "qualified_as": {"net spin moment": "in its own antiferromagnetic order"}, "values": {"magnetic order": "antiferromagnetic", "net spin moment": 0.0, "spin moment of Cr": 0.81}, "vCPU_hours": 1.4, "longest_run": "Our DFT code, revPBE single point (8 atoms, 432 k-points, spin-polarised, light settings): 3.2 min on 4 vCPUs (Intel Xeon)"}, {"method": "RPBE", "program": "our DFT code", "qualified_as": {"net spin moment": "in its own antiferromagnetic order"}, "values": {"magnetic order": "antiferromagnetic", "net spin moment": 0.0, "spin moment of Cr": 0.86}, "vCPU_hours": 0.89, "longest_run": "Our DFT code, RPBE single point (16 atoms, 468 k-points, spin-polarised): 38 s on 16 vCPUs (Intel Xeon)"}], "GGAs with dispersion forces": [{"method": "BEEF-vdW", "program": "VASP 6.6.1", "qualified_as": {"net spin moment": "in its own antiferromagnetic order"}, "values": {"magnetic order": "antiferromagnetic", "net spin moment": 0.0, "spin moment of Cr": 0.88}}, {"method": "optB86b-vdW", "program": "VASP 6.6.1", "qualified_as": {"magnetic order": "undecided", "net spin moment": "in its own antiferromagnetic order"}, "values": {"magnetic order": "antiferromagnetic", "net spin moment": 0.0, "spin moment of Cr": 0.52}}, {"method": "optB88-vdW", "program": "VASP 6.6.1", "qualified_as": {"net spin moment": "in its own antiferromagnetic order"}, "values": {"magnetic order": "antiferromagnetic", "net spin moment": 0.0, "spin moment of Cr": 0.64}}, {"method": "PBE+D3", "program": "our DFT code", "qualified_as": {"net spin moment": "in its own antiferromagnetic order"}, "values": {"magnetic order": "antiferromagnetic", "net spin moment": 0.0, "spin moment of Cr": 0.51}, "vCPU_hours": 1.0, "longest_run": "Our DFT code, PBE+D3 relaxation (16 atoms, 224 k-points, spin-polarised, 6 steps): 52 s on 16 vCPUs (AMD EPYC)"}, {"method": "rev-vdW-DF2", "program": "VASP 6.6.1", "qualified_as": {"magnetic order": "undecided", "net spin moment": "in its own antiferromagnetic order"}, "values": {"magnetic order": "antiferromagnetic", "net spin moment": 0.0, "spin moment of Cr": 0.49}}, {"method": "revPBE+D3", "program": "our DFT code", "qualified_as": {"net spin moment": "in its own antiferromagnetic order"}, "values": {"magnetic order": "antiferromagnetic", "net spin moment": 0.0, "spin moment of Cr": 0.54}, "vCPU_hours": 0.8, "longest_run": "Our DFT code, revPBE+D3 single point (16 atoms, 294 k-points, spin-polarised, light settings): 39 s on 4 vCPUs (AMD EPYC)"}, {"method": "rVV10", "program": "VASP 6.6.1", "qualified_as": {"net spin moment": "in its own antiferromagnetic order"}, "values": {"magnetic order": "antiferromagnetic", "net spin moment": 0.0, "spin moment of Cr": 0.6}}, {"method": "vdW-DF-cx", "program": "VASP 6.6.1", "qualified_as": {"magnetic order": "undecided", "net spin moment": "in its own antiferromagnetic order"}, "values": {"magnetic order": "antiferromagnetic", "net spin moment": 0.0, "spin moment of Cr": 0.43}}, {"method": "vdW-DF2", "program": "VASP 6.6.1", "qualified_as": {"net spin moment": "in its own antiferromagnetic order"}, "values": {"magnetic order": "antiferromagnetic", "net spin moment": 0.0, "spin moment of Cr": 0.91}}, {"method": "vdW-DF3-opt2", "program": "VASP 6.6.1", "qualified_as": {"magnetic order": "undecided", "net spin moment": "in its own antiferromagnetic order"}, "values": {"magnetic order": "antiferromagnetic", "net spin moment": 0.0, "spin moment of Cr": 0.46}}], "meta-GGAs": [{"method": "LAK", "program": "VASP 6.6.1", "qualified_as": {"net spin moment": "in its own antiferromagnetic order"}, "values": {"magnetic order": "antiferromagnetic", "net spin moment": 0.0, "spin moment of Cr": 2.05}}, {"method": "MS2", "program": "VASP 6.6.1", "qualified_as": {"net spin moment": "in its own antiferromagnetic order"}, "notes": ["In our tests on magnetic metals, MS2's runs in VASP on one structure settled in states up to 0.17 eV per atom apart."], "values": {"magnetic order": "antiferromagnetic", "net spin moment": 0.0, "spin moment of Cr": 1.7}}, {"method": "OFR2", "program": "VASP 6.6.1", "qualified_as": {"net spin moment": "in its own antiferromagnetic order"}, "values": {"magnetic order": "antiferromagnetic", "net spin moment": 0.0, "spin moment of Cr": 0.89}}, {"method": "revTPSS", "program": "VASP 6.6.1", "qualified_as": {"net spin moment": "in its own antiferromagnetic order"}, "values": {"magnetic order": "antiferromagnetic", "net spin moment": 0.0, "spin moment of Cr": 0.77}}, {"method": "r²SCAN", "program": "our DFT code", "qualified_as": {"net spin moment": "in its own antiferromagnetic order"}, "notes": ["In our tests r²SCAN made most magnetic metals' net moments too large, a few by over half. A weak moment can be several times too large, and even a large one may not be real."], "values": {"magnetic order": "antiferromagnetic", "net spin moment": 0.0, "spin moment of Cr": 1.84}, "vCPU_hours": 1.6, "longest_run": "Our DFT code, r²SCAN relaxation, with its SCF unconverged (8 atoms, 507 k-points, spin-polarised): 2.5 min on 4 vCPUs (Intel Xeon 6975P-C)"}, {"method": "r²SCAN", "program": "VASP 6.6.1", "qualified_as": {"net spin moment": "in its own antiferromagnetic order"}, "notes": ["In our tests r²SCAN made most magnetic metals' net moments too large, a few by over half. A weak moment can be several times too large, and even a large one may not be real."], "values": {"magnetic order": "antiferromagnetic", "net spin moment": 0.0, "spin moment of Cr": 1.85}}, {"method": "r²SCAN+D3", "program": "our DFT code", "qualified_as": {"net spin moment": "in its own antiferromagnetic order"}, "notes": ["In our tests, without D3, r²SCAN made most magnetic metals' net moments too large, a few by over half. A weak moment can be several times too large, and even a large one may not be real."], "values": {"magnetic order": "antiferromagnetic", "net spin moment": 0.0, "spin moment of Cr": 1.81}, "vCPU_hours": 1.8, "longest_run": "Our DFT code, r²SCAN+D3 single point (8 atoms, 432 k-points, spin-polarised, light settings): 2.9 min on 4 vCPUs (Intel Xeon)"}, {"method": "r²SCAN+D4", "program": "our DFT code", "qualified_as": {"net spin moment": "in its own antiferromagnetic order"}, "notes": ["In our tests, without D4, r²SCAN made most magnetic metals' net moments too large, a few by over half. A weak moment can be several times too large, and even a large one may not be real."], "values": {"magnetic order": "antiferromagnetic", "net spin moment": 0.0, "spin moment of Cr": 1.81}, "vCPU_hours": 1.9, "longest_run": "Our DFT code, r²SCAN+D4 single point (8 atoms, 432 k-points, spin-polarised, light settings): 3.2 min on 4 vCPUs (Intel Xeon)"}, {"method": "r²SCAN+rVV10", "program": "our DFT code", "qualified_as": {"net spin moment": "in its own antiferromagnetic order"}, "notes": ["In our tests, without rVV10, r²SCAN made most magnetic metals' net moments too large, a few by over half. A weak moment can be several times too large, and even a large one may not be real."], "values": {"magnetic order": "antiferromagnetic", "net spin moment": 0.0, "spin moment of Cr": 1.81}, "vCPU_hours": 2.2, "longest_run": "Our DFT code, r²SCAN+rVV10 single point (8 atoms, 432 k-points, spin-polarised, light settings): 3.2 min on 4 vCPUs (Intel Xeon)"}, {"method": "SCAN", "program": "VASP 6.6.1", "qualified_as": {"net spin moment": "in its own antiferromagnetic order"}, "values": {"magnetic order": "antiferromagnetic", "net spin moment": 0.0, "spin moment of Cr": 1.81}}], "hybrid functionals": [{"method": "B3LYP", "program": "our DFT code", "qualified_as": {"magnetic order": "its energy against the other sort of order wasn't established", "net spin moment": "in its own antiferromagnetic order"}, "values": {"magnetic order": "antiferromagnetic", "net spin moment": 0.0, "spin moment of Cr": 2.19}, "vCPU_hours": 17, "longest_run": "Our DFT code, B3LYP relaxation (8 atoms, 162 k-points, spin-polarised, 9 steps): 14 min on 16 vCPUs (AMD EPYC)"}, {"method": "HSE06", "program": "our DFT code", "qualified_as": {"net spin moment": "in its own antiferromagnetic order"}, "notes": ["In a magnetic alloy or element, HSE06 has several states of the d orbitals, and one of lower symmetry may lie below this one. In our tests in HSE06 one did in four of eight such metals, by 0.04 to 0.21 eV per atom. Opposed spins can themselves lower the symmetry and reach such a state, so the difference between the two orders may be off by as much."], "values": {"magnetic order": "antiferromagnetic", "net spin moment": 0.0, "spin moment of Cr": 2.37}, "vCPU_hours": 11, "longest_run": "Our DFT code, HSE06 relaxation (8 atoms, 162 k-points, spin-polarised, 6 steps): 11 min on 16 vCPUs (AMD EPYC)"}, {"method": "HSE06+D3", "program": "our DFT code", "qualified_as": {"magnetic order": "its energy against the other sort of order wasn't established", "net spin moment": "in its own antiferromagnetic order"}, "values": {"magnetic order": "antiferromagnetic", "net spin moment": 0.0, "spin moment of Cr": 2.17}, "vCPU_hours": 11, "longest_run": "Our DFT code, HSE06+D3 relaxation (8 atoms, 162 k-points, spin-polarised, 6 steps): 13 min on 16 vCPUs (Intel Xeon)"}, {"method": "HSEsol", "program": "our DFT code", "qualified_as": {"magnetic order": "its energy against the other sort of order wasn't established", "net spin moment": "in its own antiferromagnetic order"}, "values": {"magnetic order": "antiferromagnetic", "net spin moment": 0.0, "spin moment of Cr": 2.15}, "vCPU_hours": 9.6, "longest_run": "Our DFT code, HSEsol relaxation (8 atoms, 162 k-points, spin-polarised, 4 steps): 8.9 min on 16 vCPUs (AMD EPYC)"}, {"method": "PBE0", "program": "our DFT code", "qualified_as": {"net spin moment": "in its own antiferromagnetic order"}, "notes": ["In a magnetic alloy or element, PBE0 has several states of the d orbitals, and one of lower symmetry may lie below this one. In our tests in HSE06 one did in four of eight such metals, by 0.04 to 0.21 eV per atom. Opposed spins can themselves lower the symmetry and reach such a state, so the difference between the two orders may be off by as much."], "values": {"magnetic order": "antiferromagnetic", "net spin moment": 0.0, "spin moment of Cr": 2.23}, "vCPU_hours": 16, "longest_run": "Our DFT code, PBE0 relaxation (8 atoms, 162 k-points, spin-polarised, 5 steps): 30 min on 16 vCPUs (Intel Xeon)"}, {"method": "r²SCAN0", "program": "our DFT code", "qualified_as": {"net spin moment": "in its own antiferromagnetic order"}, "notes": ["In a magnetic alloy or element, r²SCAN0 has several states of the d orbitals, and one of lower symmetry may lie below this one. In our tests in HSE06 one did in four of eight such metals, by 0.04 to 0.21 eV per atom. Opposed spins can themselves lower the symmetry and reach such a state, so the difference between the two orders may be off by as much."], "values": {"magnetic order": "antiferromagnetic", "net spin moment": 0.0, "spin moment of Cr": 2.51}, "vCPU_hours": 11, "longest_run": "Our DFT code, r²SCAN0 relaxation (8 atoms, 162 k-points, spin-polarised, 6 steps): 9.1 min on 16 vCPUs (Intel Xeon)"}, {"method": "r²SCANh", "program": "our DFT code", "qualified_as": {"net spin moment": "in its own antiferromagnetic order"}, "notes": ["In a magnetic alloy or element, r²SCANh has several states of the d orbitals, and one of lower symmetry may lie below this one. In our tests in HSE06 one did in four of eight such metals, by 0.04 to 0.21 eV per atom. Opposed spins can themselves lower the symmetry and reach such a state, so the difference between the two orders may be off by as much."], "values": {"magnetic order": "antiferromagnetic", "net spin moment": 0.0, "spin moment of Cr": 2.16}, "vCPU_hours": 8.0, "longest_run": "Our DFT code, r²SCANh relaxation (8 atoms, 162 k-points, spin-polarised, 8 steps): 5.9 min on 16 vCPUs (AMD EPYC)"}]}, "without_a_value": [{"methods": ["PBE+U in our DFT code"], "why": "Our set-up doesn't run it: PBE+U's Hubbard U and elements' energies were fitted to oxides, and don't hold in an alloy."}]}